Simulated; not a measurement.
{"film": "amorphous InGaZnO₄ (cooled at 270 K/ps)", "defect": "one H in an oxygen vacancy", "method": "Plane-wave PAW DFT in VASP 6.6.1, with the potentials In_d, Ga_d_GW, Zn, O and H, at 450 eV, in a periodic amorphous cell of about 72 metal atoms, made self-consistent at the one k-point (¼, ¼, ¼). Each run begins with a rough one in PBEsol, which in a charged cell gives a BRMIX warning, as it starts from neutral atoms. Every run is a single point at a structure that r²SCAN relaxed in our DFT code, in a cell that a learned potential had quenched. A defect's structure is a minimum from a search about one site. It needn't be the lowest there, nor its charge the stable one. The cell has one defect for about 100 O, and a uniform background cancels any charge. Its O are matched to the perfect film's by the least movement, which also names any vacant site, and a distance from the defect is from the nearest of that site and its H. r²SCAN and LAK are meta-GGAs, and HSE06 is a screened hybrid. A hyperfine coupling, as ESR or ENDOR sees it, is between the cell's one unpaired electron and a nucleus, with the atoms at rest, scalar relativity and no spin–orbit coupling. It has an isotropic (Fermi contact) part and a dipolar one, and its principal values include both. The core's polarisation is included for O, and left out for the metals. The nuclear g-factors are 5.586 for ¹H, −0.758 for ¹⁷O, 1.231 for ¹¹⁵In, 1.344 for ⁶⁹Ga and 0.350 for ⁶⁷Zn, from PySCF's table. An atom's spin is that within its own sphere, so the atoms' spins add up to less than one, and H's small sphere holds only about 37% of a neutral H atom's. The spread is the share of the atoms over which the spin lies, by the participation ratio of their spins' sizes. The pattern's standard deviation is that in field of all the ESR lines together, resolved splittings included, from the couplings of all the cell's In, Ga and H, taken as those isotopes, over all directions, at a g of 2 and in a much greater field. It isn't one line's width, and where one nucleus gives most of it, ESR may see separate lines. In, Ga and Zn count as bonded to O within 2.65, 2.35 and 2.5 Å, and to H within 2.45, 2.2 and 2.25, and H to O within 1.3.", "film's_making": "The film is modelled by 8 cubic, periodic and stoichiometric cells of 168 atoms, with no surface and no hydrogen of their own. A learned potential cooled each from a melt, at 270 K/ps from 1,900 to 700 K, at no pressure. r²SCAN relaxed the cells to zero pressure, though a cube keeps a shear stress of about 1 GPa, and aged them: it put a vacancy (neutral, and +2) or a proton at each O, or a hydride beside each metal atom, relaxed, undid that and relaxed again, and kept any form that was over 0.04 eV lower with no O–O or metal–metal bond. A wider search can still find lower ones. A sputtered or ALD film isn't made so, and its structure may differ.", "known_errors": "Such a form is almost never the stable one, and many sites have none. Of about 2,100, 99% lay over the mean of the two neighbouring charges in HSE06, and a neutral H atom by 1.7 to 3.2 eV. In eight small radicals in r²SCAN, each element's largest principal values were on average within 3% of those of PySCF with all electrons. In another, whose spin lies in a p orbital of O, r²SCAN's isotropic part there was 50% too large, and HSE06's 4%. At a Zn with spin in its d shell, the core's term that is left out can exceed the isotropic coupling. In six defects' cells in r²SCAN, four k-points moved the largest isotropic coupling by at most 3%, though in three the gap closed, so a larger cell, which wasn't tried, might not hold the electron so. LAK's and HSE06's values are at r²SCAN's structure, and would differ at their own. No second code has repeated a film.", "lab_check": "Against the largest principal values at ten nuclei, of interstitial Zn in ZnSe, H in CaF₂, muonium in MgO and the radicals ZnH, GaO and InO, HSE06's median miss was 5%, with eight within 30%, which passes our bars of 15% and three quarters. r²SCAN's was 5%, and LAK's 6%. But the only Ga and In among them, in GaO and InO, were 46 and 68% too small in HSE06, 30 and 44% in r²SCAN, and 10 and 12% in LAK. We found no measured coupling of a vacancy, or in a film.", "series": "Hyperfine couplings: single H atoms in oxygen vacancies in amorphous InGaZnO₄ (cooled at 270 K/ps)", "cell": {"name": "cell 6, site 80, from a later search", "atoms_with_no_defect": "In24 Ga24 Zn24 O96", "side_Å": 12.91, "film's_density_g/cm³": 5.75}, "charge": "0", "hydrogen_is": "H on metal", "metals_about_the_vacant_site_in_the_perfect_film": "In2Zn", "atoms_within_4_Å_of_the_defect_or_described_below,_by_their_numbers_in_this_cell,_xyz_in_Å": "the vacant site: 0.47 -0.10 -0.42; H 167: 0.00 0.00 0.00; Zn 48: -0.94 -1.45 0.26; In 11: 0.20 1.86 -0.18; In 5: -0.39 -0.47 -2.85; O 119: -1.03 1.45 -1.96; O 156: 1.77 1.57 1.25; O 87: -1.95 -1.23 -1.46; O 77: 1.18 -1.22 2.38; Ga 42: 1.13 0.58 2.64; O 129: -2.01 -1.28 1.84; O 140: 0.60 -2.23 -2.60; O 86: 1.27 0.77 -3.24; O 159: 3.51 0.80 -0.99; O 107: -0.25 -3.24 0.03; Ga 45: 2.45 1.75 -2.26; O 132: -0.54 1.32 3.04; Zn 70: -2.87 0.50 -1.67; In 18: 3.63 -1.23 0.30; O 155: 1.66 3.02 -1.25; O 164: -0.85 3.35 0.67; O 89: -3.50 1.26 -0.04; Ga 31: 3.55 1.68 0.73; Zn 52: 2.42 -2.11 -3.11; In 8: -5.86 -2.78 1.12; In 21: 5.92 0.27 2.99; In 16: 5.75 -2.77 -2.17; O 123: 3.69 -2.50 -1.48; O 72: 4.48 0.33 1.50", "about_this_form": ["In r²SCAN this form's highest filled level lies over the conduction edge or within 0.3 eV of it, so in a larger cell the band may take its electrons."], "electrons": "one more than O²⁻, OH⁻, H⁻ and H₂ need", "spin's_spread": {"r²SCAN": 0.035, "LAK": 0.031, "HSE06": 0.025}, "atom_with_the_most_spin_in_its_sphere": {"r²SCAN": "In 18", "LAK": "In 18", "HSE06": "In 18"}, "nuclei,_which_are_any_H_and_the_atoms_with_the_most_spin_or_contact_density": [{"nucleus": "¹H of atom 167", "neighbours_(and_how_many_O_each_metal_has)": "Zn at 1.75 Å (3 O), In at 1.88 Å (4 O); nearest O at 2.65 and 2.68 Å", "spin_in_s,_p_and_d": {"r²SCAN": "0.003 0.000 0.000", "LAK": "0.003 0.000 0.000", "HSE06": "0.003 0.000 0.000"}, "isotropic_coupling_MHz": {"r²SCAN": 13.7, "LAK": 13.3, "HSE06": 10.5}, "principal_values_MHz": {"r²SCAN": [12.4, 12.6, 16.2], "LAK": [11.9, 12.1, 16.0], "HSE06": [8.9, 9.2, 13.3]}}, {"nucleus": "¹¹⁵In of atom 18", "neighbours": "O at 2.10, 2.14, 2.19 and 2.40 Å; nearest metal Ga at 2.94 Å", "from_the_defect_Å": 3.43, "in_the_perfect_film": "O at 2.04, 2.08, 2.11, 2.12 and 2.25 Å; nearest metal Ga at 2.98 Å", "moved_from_there_Å": 0.73, "spin_in_s,_p_and_d": {"r²SCAN": "0.193 0.067 0.002", "LAK": "0.212 0.076 -0.002", "HSE06": "0.236 0.067 0.005"}, "isotropic_coupling_MHz": {"r²SCAN": 6210, "LAK": 6623, "HSE06": 6850}, "principal_values_MHz": {"r²SCAN": [6143, 6146, 6341], "LAK": [6543, 6548, 6779], "HSE06": [6776, 6779, 6994]}}, {"nucleus": "¹⁷O of atom 123", "neighbours_(and_how_many_O_each_metal_has)": "Ga at 1.88 Å (4 O), Zn at 2.11 Å (5 O), In at 2.19 Å (5 O), In at 2.19 Å (4 O)", "from_the_defect_Å": 4.16, "in_the_perfect_film": "Ga at 1.82 Å (4 O), Zn at 1.98 Å (5 O), In at 2.04 Å (5 O)", "moved_from_there_Å": 0.6, "spin_in_s,_p_and_d": {"r²SCAN": "0.009 0.044 0.000", "LAK": "0.009 0.050 0.000", "HSE06": "0.011 0.045 0.000"}, "isotropic_coupling_MHz": {"r²SCAN": -87, "LAK": -88, "HSE06": -97}, "principal_values_MHz": {"r²SCAN": [-78, -79, -105], "LAK": [-79, -79, -106], "HSE06": [-87, -87, -116]}}, {"nucleus": "¹⁷O of atom 72", "neighbours_(and_how_many_O_each_metal_has)": "Ga at 1.81 Å (4 O), In at 2.07 Å (5 O), In at 2.14 Å (4 O)", "from_the_defect_Å": 4.47, "in_the_perfect_film": "Ga at 1.82 Å (4 O), In at 2.09 Å (5 O), In at 2.12 Å (5 O)", "moved_from_there_Å": 0.1, "spin_in_s,_p_and_d": {"r²SCAN": "0.007 0.032 0.000", "LAK": "0.007 0.036 0.000", "HSE06": "0.008 0.034 0.000"}, "isotropic_coupling_MHz": {"r²SCAN": -64.9, "LAK": -64.8, "HSE06": -71.5}, "principal_values_MHz": {"r²SCAN": [-58.0, -58.4, -78.1], "LAK": [-57.8, -58.2, -78.3], "HSE06": [-64.1, -64.4, -86.0]}}, {"nucleus": "¹¹⁵In of atom 8", "neighbours": "O at 2.05, 2.06, 2.12, 2.27 and 2.33 Å; nearest metal In at 3.28 Å", "from_the_defect_Å": 6.58, "in_the_perfect_film": "O at 2.04, 2.06, 2.10, 2.25 and 2.41 Å; nearest metal Ga at 3.29 Å", "moved_from_there_Å": 0.12, "spin_in_s,_p_and_d": {"r²SCAN": "0.010 0.003 0.000", "LAK": "0.009 0.004 0.000", "HSE06": "0.011 0.004 0.000"}, "isotropic_coupling_MHz": {"r²SCAN": 318, "LAK": 262, "HSE06": 304}, "principal_values_MHz": {"r²SCAN": [314, 314, 327], "LAK": [258, 258, 271], "HSE06": [299, 299, 314]}}, {"nucleus": "¹¹⁵In of atom 21", "neighbours": "O at 2.07, 2.12, 2.17, 2.18 and 2.20 Å; nearest metal In at 3.29 Å", "from_the_defect_Å": 6.44, "in_the_perfect_film": "O at 2.09, 2.13, 2.17, 2.20 and 2.20 Å; nearest metal In at 3.34 Å", "moved_from_there_Å": 0.07, "spin_in_s,_p_and_d": {"r²SCAN": "0.009 0.002 0.000", "LAK": "0.008 0.002 0.000", "HSE06": "0.009 0.003 0.000"}, "isotropic_coupling_MHz": {"r²SCAN": 266, "LAK": 214, "HSE06": 246}, "principal_values_MHz": {"r²SCAN": [263, 263, 271], "LAK": [211, 211, 219], "HSE06": [243, 243, 252]}}, {"nucleus": "¹¹⁵In of atom 16", "neighbours": "O at 2.04, 2.07, 2.10, 2.19 and 2.45 Å; nearest metal Zn at 2.87 Å", "from_the_defect_Å": 6.17, "in_the_perfect_film": "O at 2.02, 2.05, 2.06 and 2.10 Å; nearest metal Zn at 2.98 Å", "moved_from_there_Å": 0.9, "spin_in_s,_p_and_d": {"r²SCAN": "0.007 0.002 0.000", "LAK": "0.006 0.002 0.000", "HSE06": "0.007 0.002 0.000"}, "isotropic_coupling_MHz": {"r²SCAN": 219, "LAK": 177, "HSE06": 194}, "principal_values_MHz": {"r²SCAN": [216, 216, 224], "LAK": [174, 174, 183], "HSE06": [191, 191, 200]}}], "ESR_pattern's_standard_deviation_mT": {"whole": {"r²SCAN": 639.4, "LAK": 680.9, "HSE06": 704.5}, "without_the_nucleus_that_adds_most": {"r²SCAN": 51.5, "LAK": 41.2, "HSE06": 46.5}}, "run_times": ["r²SCAN single point with spin, and hyperfine couplings, in VASP (168 atoms): 1,432 s on 16 vCPUs (Intel Xeon).", "LAK single point with spin, and hyperfine couplings, in VASP (168 atoms): 2,686 s on 16 vCPUs (AMD EPYC).", "HSE06 single point with spin, and hyperfine couplings, in VASP (168 atoms): 3,516 s on 32 vCPUs (AMD EPYC)."]}